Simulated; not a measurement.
{"formula": "C7H10O4S2", "space_group": "Cc", "property": "Bader charges", "method": {"name": "r²SCAN+rVV10, with Bader's analysis of the density", "program": "our DFT code", "known_error": "In our tests on over 100 crystals, our DFT code's and VASP's mean charges of an element differed by 0.01 e in the median, and by about 0.3 e at most, in perchlorates, where our DFT code's match a calculation with all the electrons."}, "notes": ["Sites are numbered by element in the order of the structure's list, and are given only where an element's atoms differ by 0.05 e or more.", "A Bader charge is not an oxidation state: in a salt it's usually smaller, and in an alloy it also counts how the atoms share the space.", "Our own script averages the atoms' charges, and gives any maximum of the density on a bond between two like atoms of a non-metal or metalloid to those atoms.", "The remaining notes are on the crystal's structure and ground state.", "In a crystal of molecules, the gap in r²SCAN+rVV10 was typically 35 to 45% narrower than by G₀W₀ in our tests."], "values": {"mean_charges_e": {"C": 0.38, "H": 0.09, "O": -1.23, "S": 0.7}, "charges_of_unlike_sites_e": {"C1": -0.16, "C2": -0.09, "C3": 0.4, "C4": 1.71, "C5": 1.05, "C6": -0.22, "C7": -0.06, "H1": 0.1, "H2": 0.09, "H3": 0.05, "H4": 0.12, "H5": 0.09, "H6": 0.07, "H7": 0.08, "H8": 0.1, "H9": 0.07, "H10": 0.11, "O1": -1.2, "O2": -1.16, "O3": -1.22, "O4": -1.33, "S1": 1.36, "S2": 0.03}, "mean_basin_volumes_Å3": {"C": 7.9, "H": 6.1, "O": 17.2, "S": 19.3}}, "structure": {"cell": {"a": 13.131, "b": 7.3, "c": 9.786, "beta": 100.77}, "sites": [["C", "4a", 0, 0.0284, 0], ["C", "4a", 0.06, 0.1191, 0.5882], ["C", "4a", 0.1467, 0.3877, 0.2148], ["C", "4a", 0.2742, 0.3976, 0.0758], ["C", "4a", 0.303, 0.1118, 0.9484], ["C", "4a", 0.3549, 0.2837, 0.0213], ["C", "4a", 0.362, 0.0621, 0.4597], ["H", "4a", 0.0474, 0.1031, 0.9382], ["H", "4a", 0.1022, 0.2081, 0.5287], ["H", "4a", 0.0822, 0.418, 0.1306], ["H", "4a", 0.1141, 0.0615, 0.6758], ["H", "4a", 0.1228, 0.2918, 0.2873], ["H", "4a", 0.1761, 0.5143, 0.2665], ["H", "4a", 0.32, 0.1641, 0.3902], ["H", "4a", 0.3741, 0.1118, 0.5673], ["H", "4a", 0.4387, 0.036, 0.4352], ["H", "4a", 0.4622, 0.378, 0.5619], ["O", "4a", 0.2154, 0.13, 0.8825], ["O", "4a", 0.2276, 0.2965, 0.1588], ["O", "4a", 0.2566, 0.4425, 0.5488], ["O", "4a", 0.4503, 0.2812, 0.8], ["S", "4a", 0.3983, 0.4178, 0.8773], ["S", "4a", 0.4657, 0.2471, 0.1613]], "relaxed_in": "r²SCAN+rVV10", "starting_structure": "a measured one from the Crystallography Open Database"}, "ground_state": {"method": "r²SCAN+rVV10", "program": "our DFT code", "energy_above_hull_meV_per_atom": 241, "magnetic_order": "none"}, "notes_on_the_results": {"notes": ["The basins leave out 3% of the cell, where the density is under 0.001 electrons per bohr³.", "The remaining notes are on the crystal's structure and ground state.", "Its volume ends 6% smaller than in the measured structure from which it began. The calculation leaves out thermal and zero-point expansion."]}, "run_times": {"this_property": ["Our DFT code, r²SCAN+rVV10 single point with Bader charges (46 atoms, 90 k-points): 33 s on 16 vCPUs (AMD EPYC)."]}}